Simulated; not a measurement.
{"formula": "MgIn2S4", "space_group": "Fd-3m", "property": "point defect", "of": {"defect": "F on S's site"}, "method": {"name": "HSE06 supercell at one k-point, with the atoms held where r²SCAN left them after a search in PBEsol, and corrected for its size", "program": "VASP 6.6.1, with our DFT code for the band gap and the permittivities, and pydefect 0.10.1 for the correction"}, "notes": ["Charges from +1 to −1 were calculated, in a supercell of 56 atoms whose images lie 10.8 Å apart. There, at one mean-value k-point, away from Γ, VASP relaxed twelve defect structures with PBEsol, and then, with r²SCAN, the best at each charge that the defect held. A relaxation stops, often at its first step in the second functional, once it is predicted to gain under 4 meV more in the first or 8 meV in the second, and that gain is counted. One that runs out of steps may have up to 50 meV left. The size correction (after Kumagai and Oba) uses a static permittivity of 11.4.", "Only the nearest neighbours are listed, so longer bonds may be left out.", "The remaining notes are on the crystal's structure and ground state.", "The gap in r²SCAN is typically 20 to 30% too narrow, by our tests."], "caution": "Some of these results are doubtful; see the notes after them.", "values": {"host_band_gap_eV": 2.75, "stable_charges": [1, 0], "further_charges_may_be_stable": true, "transition_levels": [{"charges": "+1/0", "above_valence_band_eV": 2.7, "below_conduction_band_eV": 0.05, "kind": "shallow donor"}]}, "structure": {"origin_choice": 2, "cell": {"a": 10.8}, "sites": [["Mg", "8a", 0.125, 0.125, 0.125], ["In", "16d", 0.5, 0.5, 0.5], ["S", "32e", 0.257, 0.257, 0.257]], "relaxed_in": "r²SCAN", "starting_structure": "a calculated one from the Materials Project"}, "ground_state": {"method": "r²SCAN", "program": "our DFT code", "energy_above_hull_meV_per_atom": 0, "magnetic_order": "none"}, "notes_on_the_results": {"notes": ["VASP then ran HSE06 on four of the defect's structures and on the perfect cell, with the atoms held. Those are the states that were stable in r²SCAN or might become so, and the hybrid hasn't tested any other charge. The valence-band top is the perfect cell's highest level, moved by r²SCAN's step from its k-point to the true top, and the gap of 2.7 eV is HSE06's by our DFT code.", "As the Fermi level rises through the gap, the defect's charge goes from +1 to 0. (+1/0) is shallow: no deeper state of its electron was found, and a hydrogen-like model with a calculated band mass of 0.44 free-electron masses binds it by roughly 0.046 eV. No negative state was found to be stable in the gap (but no starting structure put a second electron into the first one's distortion).", "Counting from the valence-band top, the study from r²SCAN's energies, in the same gap, has (+1/0) at 2.61 eV. That study's energy at a charge of 0 isn't plain r²SCAN's, whose self-interaction tends to spread a carrier. The trapped electron's energy is taken from its orbital, as calculated in the same structure without that carrier. Not all of that study's levels are settled.", "At a charge of +1, it has 1 Mg at 1.93 Å, where S had 1 Mg at 2.47 Å and 3 In at 2.63 Å (of which 3 In are now 2.84 to 2.91 Å away).", "A shallow level's depth isn't the hybrid's own, since the model takes its mass and permittivity from the study in r²SCAN. HSE06 often makes so wide a gap too narrow, by a few tenths of an eV or, in the widest, by over 2 eV, so levels may lie further from one edge or both than is given, and one just inside the true gap may be missed.", "The remaining notes are on the crystal's structure and ground state.", "Only estimates put some other structures of this formula higher, so one may still be lower. They rest partly on a stored DFT result in our DFT code's r²SCAN+rVV10, shifted by a fit to the scale of our DFT code's r²SCAN, and partly on a structure that a learned potential relaxed, and DFT didn't."], "on_the_method": {"known_error": "Twenty donors' levels were 0.13 eV from measured ones on average, but the eight deeper than 0.1 eV were 0.3 off and the worst 1.2."}}, "run_times": {"this_property": ["Our DFT code, r²SCAN single point (14 atoms, 3×3×3 k-mesh): 3 s on 4 vCPUs (Intel Xeon 6975P-C).", "Our DFT code, HSE06 single point with band energies (14 atoms, 3×3×3 k-mesh, bands at 1 k-point): 76 s on 16 vCPUs (AMD EPYC).", "Our DFT code, r²SCAN single point with band energies (14 atoms, 4×4×4 k-mesh, bands at 4 k-points): 6 s on 4 vCPUs (AMD EPYC).", "Our DFT code, r²SCAN DFPT Γ-point phonons, permittivity and Born charges with their ground state (14 atoms, 4×4×4 k-mesh, further k-points of its own for the field's response): 32 s on 16 vCPUs (AMD EPYC).", "pydefect, finite-size charge corrections, 17 runs: 2 to 4 s each on 4 vCPUs, summing to 40 s.", "Its runs, timed or not, include those on the perfect crystal, and the semilocal search for the defect's structures."]}}